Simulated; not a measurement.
{"material": "amorphous Si₀.₆Hf₀.₄O₂ on Ge", "family": "amorphous insulators on silicon, germanium and other cubic channels", "design": {"channel": "Ge", "host": "Si", "guest": "Hf", "share": 0.4, "nitrogen": 0}, "what": "one cell of amorphous Si₀.₆Hf₀.₄O₂", "formula": "Hf14O70Si21", "method": "Quenched from the melt with the learned potential PET-MAD, which also gave the vibrations, and relaxed with its cell in r²SCAN (our DFT code). The gap with vibrations is from one snapshot, so its difference from the gap at rest is noisy. A gap is at Γ. It passes over one filled level for every 20 anions, and up to as many empty ones that are spread over fewer than ten atoms. The optical permittivity is from r²SCAN in VASP.", "check_against_measurements": {"summary": "This method failed its check, against internal photoemission from one group on 12 channels and photoemission from seven groups on silicon. Between channels, a change in the insulator's conduction edge over the channel's valence edge was 0.68 eV off (root mean square), where 0.5 was allowed and predicting no change gives 0.70. A change of insulator was 0.69 eV off for electrons, against 0.64, and 0.87 for holes, against 0.92. Without silica, both were about twice as far off as predicting no change. Against internal photoemission, the conduction edges of insulators other than silica lay 0.5 eV too low on silicon, on average, and 0.5 eV too high on germanium. Barriers for holes were 0.7 eV too high on average, and Al₂O₃'s and HfO₂'s on silicon 0.9 to 2.3 eV too high. Nine of the alloy channels weren't compared, SiGe among them. The channel's gap, which the barrier for electrons subtracts, is unchecked, as are the density, the permittivity and the bonds.", "properties": {}}, "caveats": ["By our own rule, a cell is partly crystallised if its cations' strongest Bragg peak is over half a perfect crystal's. Glassy ones have 0.15 to 0.4 of it, and some lie between.", "The hybrid's gaps of these glasses can miss those of real films by about 2 eV either way. Silica's is 9.9 eV against a measured 8.9 (Afanas'ev and Stesmans, 2000)."], "quench_ps": 13.8, "partly_crystallised": false, "density_g_cm3": 4.181, "optical_permittivity_zz": 2.547, "gap_ev": {"r2scan": 4.886, "hse06": 6.002, "dielectric_dependent_pbe0": 8.16, "dielectric_dependent_pbe0_with_vibrations": 7.503}, "cations": {"Hf": {"anions_around": 5.214, "median_bond_angstrom": 2.019}, "Si": {"anions_around": 4.0, "median_bond_angstrom": 1.622}}, "largest_force_left_ev_angstrom": 0.033, "structure_from_learned_potential": {"lattice_angstrom": [[11.819, 0.0, 0.0], [0.0, 11.819, 0.0], [0.0, 0.0, 11.819]], "sites_fractional": [["O", 0.1886, 0.1945, 0.0683], ["Hf", 0.5766, 0.8851, 0.4629], ["Si", 0.0656, 0.5148, 0.826], ["O", 0.3255, 0.4731, 0.7073], ["Hf", 0.641, 0.5967, 0.6219], ["O", 0.8568, 0.1583, 0.5878], ["O", 0.6915, 0.7476, 0.5221], ["Hf", 0.7637, 0.4162, 0.3664], ["O", 0.4967, 0.8227, 0.8223], ["O", 0.6446, 0.2109, 0.671], ["Si", 0.3288, 0.5794, 0.6208], ["O", 0.3499, 0.9617, 0.7552], ["O", 0.6187, 0.1029, 0.9578], ["Si", 0.2675, 0.934, 0.8606], ["O", 0.2805, 0.6951, 0.6757], ["O", 0.7118, 0.865, 0.8609], ["O", 0.0093, 0.2481, 0.9464], ["O", 0.5734, 0.4595, 0.6848], ["O", 0.8306, 0.6697, 0.3371], ["Si", 0.6139, 0.7674, 0.8673], ["O", 0.3687, 0.7627, 0.1586], ["O", 0.5739, 0.3612, 0.3191], ["Si", 0.5121, 0.2108, 0.6206], ["O", 0.6361, 0.5449, 0.445], ["O", 0.2482, 0.5447, 0.5106], ["O", 0.5702, 0.0133, 0.7366], ["O", 0.8792, 0.8526, 0.4531], ["Si", 0.3942, 0.092, 0.4376], ["O", 0.7278, 0.4348, 0.8664], ["O", 0.1638, 0.4276, 0.3333], ["O", 0.6824, 0.8392, 0.3338], ["Si", 0.5244, 0.1998, 0.9845], ["Si", 0.209, 0.6047, 0.028], ["Si", 0.8222, 0.461, 0.7722], ["O", 0.1806, 0.8344, 0.8244], ["O", 0.0679, 0.3711, 0.1344], ["O", 0.7928, 0.5405, 0.6668], ["O", 0.6272, 0.6544, 0.7886], ["Si", 0.2663, 0.8308, 0.0864], ["O", 0.2353, 0.9169, 0.1865], ["Si", 0.2668, 0.1659, 0.9589], ["O", 0.325, 0.8859, 0.9765], ["O", 0.8457, 0.3278, 0.7171], ["O", 0.4809, 0.0977, 0.5433], ["O", 0.8669, 0.0752, 0.3218], ["O", 0.7391, 0.3339, 0.5119], ["Si", 0.0614, 0.2474, 0.0748], ["Hf", 0.5666, 0.4459, 0.8473], ["O", 0.4846, 0.8578, 0.6008], ["O", 0.0274, 0.0082, 0.5057], ["Si", 0.4728, 0.3166, 0.3962], ["Hf", 0.9713, 0.2184, 0.7886], ["O", 0.9046, 0.4857, 0.4214], ["O", 0.2109, 0.0535, 0.8976], ["Si", 0.9329, 0.1905, 0.2855], ["Si", 0.1103, 0.4727, 0.2141], ["O", 0.2189, 0.3186, 0.5248], ["Hf", 0.2523, 0.3189, 0.7154], ["O", 0.8546, 0.1033, 0.813], ["O", 0.2119, 0.5395, 0.1495], ["Si", 0.7653, 0.2569, 0.616], ["Si", 0.7731, 0.771, 0.4077], ["O", 0.9306, 0.4998, 0.8432], ["O", 0.2126, 0.8316, 0.413], ["O", 0.5125, 0.3091, 0.5237], ["Si", 0.2433, 0.4258, 0.4423], ["Hf", 0.0602, 0.8325, 0.4783], ["O", 0.5601, 0.2655, 0.0983], ["O", 0.1028, 0.1912, 0.6787], ["Hf", 0.5908, 0.4197, 0.155], ["O", 0.8429, 0.2899, 0.2939], ["O", 0.0884, 0.6323, 0.7609], ["Si", 0.1607, 0.7416, 0.7255], ["Hf", 0.8491, 0.0267, 0.4752], ["O", 0.2571, 0.2699, 0.8725], ["Hf", 0.7012, 0.0303, 0.8367], ["Hf", 0.1184, 0.1533, 0.5089], ["Hf", 0.3344, 0.853, 0.3119], ["O", 0.4121, 0.2015, 0.3555], ["O", 0.1716, 0.7365, 0.0526], ["O", 0.2629, 0.0802, 0.4675], ["O", 0.0868, 0.8083, 0.6342], ["Hf", 0.4872, 0.5839, 0.3911], ["O", 0.5407, 0.5025, 0.0103], ["O", 0.1253, 0.5332, 0.9482], ["Si", 0.4755, 0.9148, 0.7236], ["O", 0.6895, 0.9968, 0.5063], ["O", 0.5901, 0.7334, 0.9978], ["O", 0.9837, 0.1725, 0.1589], ["O", 0.3366, 0.611, 0.9789], ["Hf", 0.4708, 0.6483, 0.071], ["O", 0.0089, 0.5603, 0.2404], ["O", 0.3977, 0.1439, 0.9948], ["O", 0.4953, 0.5595, 0.2186], ["O", 0.3793, 0.4242, 0.3926], ["O", 0.7335, 0.4686, 0.2047], ["O", 0.4527, 0.6043, 0.5642], ["O", 0.0315, 0.6765, 0.4292], ["Si", 0.9478, 0.5974, 0.3588], ["O", 0.524, 0.2924, 0.8826], ["O", 0.4392, 0.9768, 0.3726], ["O", 0.0354, 0.2092, 0.3783], ["O", 0.4013, 0.2342, 0.6943], ["O", 0.0999, 0.4005, 0.7596], ["O", 0.4606, 0.7491, 0.3755]]}, "structure_after_r2scan": {"lattice_angstrom": [[11.56, -0.239, 0.018], [-0.239, 12.115, -0.25], [0.018, -0.25, 11.944]], "sites_fractional": [["O", 0.1821, 0.1965, 0.0623], ["Hf", 0.5746, 0.8759, 0.4684], ["Si", 0.0642, 0.5125, 0.8297], ["O", 0.3084, 0.4765, 0.7009], ["Hf", 0.6403, 0.5999, 0.6273], ["O", 0.8577, 0.1609, 0.577], ["O", 0.6865, 0.7441, 0.5128], ["Hf", 0.7658, 0.4121, 0.3672], ["O", 0.504, 0.8297, 0.8271], ["O", 0.6442, 0.2261, 0.6671], ["Si", 0.325, 0.5785, 0.6189], ["O", 0.3532, 0.9617, 0.7671], ["O", 0.6178, 0.1055, 0.9738], ["Si", 0.2628, 0.9318, 0.8659], ["O", 0.2801, 0.6944, 0.6712], ["O", 0.7216, 0.8849, 0.8826], ["O", 0.0013, 0.2515, 0.9488], ["O", 0.5527, 0.4905, 0.7161], ["O", 0.8286, 0.673, 0.3268], ["Si", 0.6275, 0.7821, 0.8634], ["O", 0.3854, 0.7669, 0.1509], ["O", 0.5759, 0.3594, 0.3173], ["Si", 0.5121, 0.2247, 0.6156], ["O", 0.6352, 0.5402, 0.4463], ["O", 0.2492, 0.5422, 0.5038], ["O", 0.5791, 0.0171, 0.7453], ["O", 0.8784, 0.8535, 0.4491], ["Si", 0.399, 0.0905, 0.4376], ["O", 0.7238, 0.4232, 0.8608], ["O", 0.1586, 0.4266, 0.331], ["O", 0.679, 0.8365, 0.3319], ["Si", 0.5182, 0.1953, 0.9876], ["Si", 0.2155, 0.5975, 0.0322], ["Si", 0.8193, 0.4561, 0.7692], ["O", 0.1793, 0.8278, 0.8245], ["O", 0.0644, 0.3685, 0.1345], ["O", 0.7846, 0.5263, 0.6659], ["O", 0.6632, 0.7009, 0.7601], ["Si", 0.2748, 0.8259, 0.0879], ["O", 0.2365, 0.9009, 0.1944], ["Si", 0.2571, 0.1621, 0.952], ["O", 0.3195, 0.8921, 0.9816], ["O", 0.8523, 0.3289, 0.7125], ["O", 0.4827, 0.1082, 0.5451], ["O", 0.8563, 0.0751, 0.32], ["O", 0.7469, 0.3337, 0.5099], ["Si", 0.0543, 0.2465, 0.0743], ["Hf", 0.5589, 0.4268, 0.8597], ["O", 0.4835, 0.8635, 0.6079], ["O", 0.027, 0.0075, 0.5084], ["Si", 0.4728, 0.3153, 0.3945], ["Hf", 0.977, 0.2294, 0.7883], ["O", 0.9006, 0.5017, 0.4206], ["O", 0.1983, 0.0461, 0.8968], ["Si", 0.9299, 0.1858, 0.2844], ["Si", 0.1082, 0.4708, 0.2139], ["O", 0.2135, 0.3207, 0.5205], ["Hf", 0.2464, 0.3192, 0.712], ["O", 0.854, 0.1167, 0.8058], ["O", 0.2142, 0.5372, 0.1519], ["Si", 0.7708, 0.2585, 0.61], ["Si", 0.7702, 0.77, 0.4005], ["O", 0.9254, 0.5048, 0.844], ["O", 0.2162, 0.8444, 0.4243], ["O", 0.5132, 0.3186, 0.5215], ["Si", 0.2396, 0.4224, 0.4384], ["Hf", 0.0591, 0.8352, 0.4859], ["O", 0.5455, 0.2735, 0.0972], ["O", 0.1056, 0.196, 0.6733], ["Hf", 0.5916, 0.4216, 0.159], ["O", 0.8498, 0.2892, 0.2996], ["O", 0.0934, 0.6225, 0.7629], ["Si", 0.1582, 0.7349, 0.7247], ["Hf", 0.848, 0.0242, 0.4703], ["O", 0.2494, 0.2588, 0.8636], ["Hf", 0.7055, 0.0396, 0.8513], ["Hf", 0.1183, 0.1528, 0.5047], ["Hf", 0.3359, 0.8464, 0.3166], ["O", 0.42, 0.1946, 0.3556], ["O", 0.1817, 0.7261, 0.0527], ["O", 0.2643, 0.0843, 0.4678], ["O", 0.0787, 0.7926, 0.6364], ["Hf", 0.4873, 0.5812, 0.3932], ["O", 0.5495, 0.4983, 0.014], ["O", 0.1276, 0.5283, 0.9498], ["Si", 0.4801, 0.9182, 0.7325], ["O", 0.688, 0.9912, 0.511], ["O", 0.5999, 0.7222, 0.9805], ["O", 0.9757, 0.1705, 0.1558], ["O", 0.3475, 0.5998, 0.9856], ["Hf", 0.4857, 0.6467, 0.0724], ["O", 0.007, 0.5564, 0.2365], ["O", 0.3878, 0.1391, 0.9911], ["O", 0.5042, 0.5625, 0.2207], ["O", 0.3779, 0.4168, 0.3878], ["O", 0.7424, 0.4602, 0.2061], ["O", 0.4541, 0.6022, 0.5654], ["O", 0.0351, 0.688, 0.4149], ["Si", 0.9455, 0.6047, 0.3504], ["O", 0.5221, 0.2724, 0.8796], ["O", 0.4409, 0.9725, 0.3792], ["O", 0.0394, 0.1984, 0.3723], ["O", 0.4007, 0.2518, 0.6893], ["O", 0.0903, 0.3937, 0.7684], ["O", 0.4531, 0.7417, 0.3802]]}, "run_times": ["r²SCAN and HSE06 on the channel's crystal in our DFT code (8 atoms): 44 s on 16 vCPUs (Intel Xeon).", "melt, quench and vibrations of the glass with PET-MAD, 6 runs (105 atoms): 2,410 to 2,754 s each on 4 vCPUs (AMD EPYC).", "r²SCAN relaxation of the glass in our DFT code, 6 runs (105 atoms): 123 to 707 s each on 16 vCPUs (AMD EPYC, Intel Xeon).", "levels of the glass in our DFT code, once with HSE06 and twice with dielectric-dependent PBE0, 6 runs (105 atoms): 325 to 522 s each on 16 vCPUs (AMD EPYC).", "melt and quench of the insulator on the channel with PET-MAD, 10 runs (239 atoms): 685 to 4,599 s each on 16 vCPUs (AMD EPYC, Intel Xeon).", "r²SCAN relaxation of the stack in our DFT code, 10 runs (239 atoms): 248 to 460 s each on 16 vCPUs (AMD EPYC, Intel Xeon)."]}